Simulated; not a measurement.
{"formula": "BaHoFe2O5", "space_group": "Pmma", "property": "electric field gradients and quadrupole couplings", "method": {"name": "r²SCAN+U (U = 2.5 eV on Fe)", "program": "our DFT code", "known_error": "In our tests on 74 crystals, none a known magnet or with a U, 83 quadrupole couplings lay typically 10% from the measured ones, but small ones can be far off, and in four salts with nearly degenerate d orbitals Fe's Mössbauer splittings were mostly 1.6 to 3 times too large."}, "notes": ["The gradients are for atoms at rest. Vzz is the tensor's principal value of largest size. A coupling is the size of eQVzz/h, for the isotope's tabulated quadrupole moment Q (Stone, IAEA, INDC(NDS)-0833, 2021). A site's number counts its element's sites in the structure's order.", "The gradients are those of the magnetic state, whose order, uneven filling of the orbitals or slight distortion can give a site a gradient or an asymmetry that the structure's symmetry forbids. Where it makes a site's atoms differ, the largest is given. An NQR line leaves out the hyperfine field of that order, which would split it.", "Any hyperfine field from the 4f moments of Ho is left out.", "The remaining notes are on the crystal's structure and ground state.", "Ho is calculated as trivalent, with its 4f electrons held in the core, so their moment and levels are left out. Its PAW file is pslibrary's, regenerated with an added f projector that was set by agreement with VASP.", "In our tests on oxides, the gap in r²SCAN with a U missed measured ones by 0.5 eV on average, and was about as often too wide as too narrow.", "r²SCAN+U can choose the wrong magnetic order, or give one to a crystal that really has none."], "caution": "The crystal's structure or ground state is in some doubt; see the notes after the results.", "values": {"sites": {"Ba": {"Vzz_1e21_V_per_m2": 8.2, "asymmetry": 0.23, "isotope": "137Ba", "quadrupole_coupling_size_MHz": 46.8, "highest_NQR_line_MHz": 23.6}, "Ho": {"Vzz_1e21_V_per_m2": null}, "Fe1": {"Vzz_1e21_V_per_m2": 4.27, "asymmetry": 0.67}, "Fe2": {"Vzz_1e21_V_per_m2": 11.0, "asymmetry": 0.59}, "O1": {"Vzz_1e21_V_per_m2": 4.51, "asymmetry": 0.6, "Vzz_axis": "along b", "isotope": "17O", "quadrupole_coupling_size_MHz": 2.79, "highest_NQR_line_MHz": 0.789}, "O2": {"Vzz_1e21_V_per_m2": 3.57, "asymmetry": 0.24, "Vzz_axis": "along b", "isotope": "17O", "quadrupole_coupling_size_MHz": 2.21, "highest_NQR_line_MHz": 0.656}, "O3": {"Vzz_1e21_V_per_m2": 5.2, "asymmetry": 0.19, "Vzz_axis": "along c (towards a neighbouring Fe)", "isotope": "17O", "quadrupole_coupling_size_MHz": 3.22, "highest_NQR_line_MHz": 0.959}, "O4": {"Vzz_1e21_V_per_m2": 4.05, "asymmetry": 0.35, "Vzz_axis": "towards a neighbouring Fe", "isotope": "17O", "quadrupole_coupling_size_MHz": 2.51, "highest_NQR_line_MHz": 0.736}}}, "structure": {"cell": {"a": 8.042, "b": 3.836, "c": 7.548}, "sites": [["Ba", "2a", 0, 0, 0], ["Ho", "2c", 0, 0, 0.5], ["Fe", "2f", 0.25, 0.5, 0.2561], ["Fe", "2f", 0.25, 0.5, 0.7299], ["O", "2e", 0.25, 0, 0.3159], ["O", "2e", 0.25, 0, 0.6758], ["O", "2f", 0.25, 0.5, 0.0052], ["O", "4j", 0.0125, 0.5, 0.3144]], "relaxed_in": "r²SCAN+U (U = 2.5 eV on Fe)", "starting_structure": "a measured one from the Crystallography Open Database"}, "ground_state": {"method": "r²SCAN+U", "program": "our DFT code", "energy_above_hull_meV_per_atom": 14, "magnetic_order_without_4f_moments": "antiferromagnetic"}, "notes_on_the_results": {"notes": ["In 10²¹ V/m², Vzz comes out as −4.71 (asymmetry 0.53) at Ho. That isn't given as a value, since the 4f electrons are frozen as a round shell, which leaves out their own gradient.", "By Löwdin's projections, O1's p orbital along the axis of Vzz holds 1.65 electrons, and the two across it 1.73 each on average; O3's p orbital along the axis of Vzz holds 1.65 electrons, and the two across it 1.72 each on average; O4's p orbital along the axis of Vzz holds 1.66 electrons, and the two across it 1.72 each on average. These counts move charge from anions to cations, so they compare only between sites with like neighbours, and to about 0.03 electron. In our tests an imbalance of under 0.2 electron followed the gradient poorly.", "The remaining notes are on the crystal's structure and ground state.", "The lowest calculated mixture of competing phases rests on the fitted energy of Fe, with which that metal's compounds are usually off by 0.1 eV for each of its atoms, and seldom by over 0.3. Alloys and other metal-rich compounds of Fe are left out in r²SCAN+U, and one of them might lower the mixture.", "The electrons with a U may settle in several states, and this is the lowest that a search found in this cell."]}, "run_times": {"this_property": ["Our DFT code, r²SCAN+U single point with electric field gradients (36 atoms, 96 k-points, spin-polarised): 30 s on 16 vCPUs (AMD EPYC).", "Our DFT code, r²SCAN+U single point (36 atoms, 96 k-points, spin-polarised): 50 s on 16 vCPUs (AMD EPYC).", "Together these used 21 vCPU-minutes."]}}